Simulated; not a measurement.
{"formula": "CsPO3", "space_group": "Pnma", "property": "orbital make-up of the electronic states", "method": {"name": "r²SCAN, with Löwdin's projections of the states", "program": "our DFT code", "known_error": "In our tests on 61 crystals, our DFT code and VASP agreed within 0.05 eV on a centre and 1 point on a share nine times in ten, but another choice of orbitals often changes a share by 10 to 60% of itself, and typically moves a centre by 0.1 eV, or by 0.3 for an early metal's d and 0.7 for a metal's p."}, "notes": ["Our DFT code projects the states on free atoms' orbitals, made orthogonal by Löwdin's method, and our own script averages over energy, so counts and shares are approximate.", "A shell's centre is the mean energy of the middle 80% of its filled states, over all its element's atoms, and its marks are the means around their 10% and 90% points. Its count includes its share of the bonds, so a formally empty shell has one too.", "What a shell has below the lowest energy that is counted, as in the 2s bands of N, O and F, is left out, so its count can be short.", "Energies are from the valence-band top, and states are counted down to −12 eV, or −17 for Cs 5p. A shell may have gaps between its marks, so its centre is a mean and needn't be a level. Weight in a distant band can pull a mark far out, and the centre too.", "The shares of the highest filled and the lowest empty state are means over any states that are degenerate with them. Those within 0.3 eV can differ, since a flatter band nearby can outweigh that state.", "The empty d shell of Cs isn't projected on, so the other atoms' shares take in part of that weight.", "These states are calculated without spin–orbit coupling, which would split Cs 5p.", "The remaining notes are on the crystal's structure and ground state.", "The gap in r²SCAN is typically 20 to 30% too narrow, by our tests."], "caution": "Some of these results are doubtful; see the notes after them.", "structure": {"cell": {"a": 4.588, "b": 6.522, "c": 13.247}, "sites": [["Cs", "4c", 0.2164, 0.25, 0.0969], ["P", "4c", 0.334, 0.25, 0.8219], ["O", "4c", 0.1724, 0.25, 0.7137], ["O", "8d", 0.2212, 0.5531, 0.3753]], "relaxed_in": "r²SCAN", "starting_structure": "a calculated one from the Materials Cloud three-dimensional crystals database, as copied in the data set Massive Atomic Diversity"}, "values": {"filled_shells": {"Cs 5p": {"electrons_per_atom": 6.0, "centre_eV": -5.79, "lower_mark_eV": -6.1, "upper_mark_eV": -4.5}, "P 3p": {"electrons_per_atom": 1.2, "centre_eV": -5.33, "lower_mark_eV": -9.9, "upper_mark_eV": -1.6}, "O 2p": {"electrons_per_atom": 5.1, "centre_eV": -2.58, "lower_mark_eV": -6.9, "upper_mark_eV": -0.3}}, "shares_within_0.3_eV_of_the_valence_band_top_percent": {"O 2p": 97, "the rest": 2}, "shares_within_0.3_eV_of_the_conduction_band_bottom_percent": {"O 2p": 2, "the rest": 98}, "shares_of_the_highest_filled_state_percent": {"O 2p": 97, "the rest": 3}, "shares_of_the_lowest_empty_state_percent": {"O 2p": 1, "the rest": 99}}, "ground_state": {"method": "r²SCAN", "program": "our DFT code", "energy_above_hull_meV_per_atom": 13, "magnetic_order": "none"}, "notes_on_the_results": {"notes": ["The highest energy at which Cs 5p holds most of the states is −5.47 eV, with no empty range between that and the next filled states.", "The rest of the states lies in shells that aren't named, such as most elements' outer s, or in no orbital, as between the atoms. At the conduction-band bottom it is so large that the named shells are a poor description. Most metals' empty p shells aren't projected on, so their neighbours' counts and shares take in part of that weight.", "The remaining notes are on the crystal's structure and ground state.", "The crystal lies 13 meV per atom above another structure of this formula, one from the Materials Project in space group P2_1/c."]}, "run_times": {"this_property": ["Our DFT code, r²SCAN single point with density of states (20 atoms, 72 k-points, 540-point k-mesh for the density of states): 30 s on 16 vCPUs (AMD EPYC)."]}}